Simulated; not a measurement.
{"material": "amorphous Al₉₀Sc₁₀ oxide", "family": "amorphous high-κ oxides", "design": {"base": "Al", "second": "Sc", "second_percent": 10, "third": null, "third_percent": 0, "fourth": null, "fourth_percent": 0, "nitrogen": 0}, "nominal_atomic_percent": {"Al": 36.0, "O": 60.0, "Sc": 4.0}, "method": "One cell of this glass, which learned potentials quenched from the melt and DFT then relaxed. One cell's values scatter about the glass's. Springs kept the hot anions from pairing. So fast a quench leaves more disorder than a real glass has, and the composition may really crystallise or unmix. VASP then calculated the cells in r²SCAN+rVV10 at one k-point, without spin. A cell counts as relaxed if no force is over 0.15 eV/Å. A learned potential proposes how the ions follow a strain or a field, and directions in which it slides are pinned. That can leave one cell's modulus a fifth too high. The moduli are Voigt's averages, an upper bound. Neighbours are counted within 1.32 times the cation's usual distance to its three nearest anions, and their means are over the cations. The mean bond length averages each kind of bond's median. The formation energy is from the elements' crystals and molecules, whose runs had their own cutoff and k-meshes, with no correction. The electrons' responses are plain r²SCAN's. The spectrum is of independent electrons on a finer mesh, with the empty bands raised by HSE06's shift. Tauc's line is fitted where α is 30,000 to 200,000 per cm, and no gap is given where it ends well below the cells' lowest transitions. The index is at 633 nm, from ε∞ in a finite field, with that spectrum's dispersion.", "check_against_measurements": {"summary": "Against measurements on dense films and bulk glasses of oxides and oxynitrides, this method's mean error, and its root-mean-square error in a change, were: density 1% low and 5% (45 cases); Young's modulus 18% low and 21% (29 cases); index 1% high and 3% (34 cases); dielectric constant κ 3% low and 37% (76 cases); Tauc gap 13% low and 23% (31 cases, and 1 with no value). Over amorphous materials of all sorts, they were 1% high and 2% for 50 bond lengths, and 1% high and 13% for 53 coordination numbers. No formation energy or thermal conductivity was compared.", "properties": {"density": {"bar": "met", "least_change_taken_as_resolved": "12%"}, "Young's modulus": {"bar": "missed, with an error in a change of 21% (23% among films), against a bar of 11% and 64% for predicting no change", "least_change_taken_as_resolved": "26%"}, "refractive index": {"bar": "missed, with an error in a change of 4.1% among films, against a bar of 3.5% and 19% for predicting no change", "least_change_taken_as_resolved": "7%"}, "dielectric constant κ": {"bar": "missed, with an error in a change of 37% (45% among films), against a bar of 15% and 90% for predicting no change", "least_change_taken_as_resolved": "57%"}, "Tauc gap": {"bar": "missed, with an error in a change of 23%, against a bar of 9% and 39% for predicting no change", "least_change_taken_as_resolved": "26%"}, "mean bond length": {"bar": "missed, with an error in a change of 2.7% among films, against a bar of 2% and 22% for predicting no change", "least_change_taken_as_resolved": "4%"}, "mean coordination number": {"bar": "missed, with an error in a change of 13% (15% among films), against a bar of 10% and 69% for predicting no change", "least_change_taken_as_resolved": "17%"}}}, "atoms_in_the_cell": {"Al": 36, "O": 60, "Sc": 4}, "density_g_per_cm3": 3.218, "youngs_modulus_gpa": 159.4, "mean_coordination": 4.65, "mean_bond_length_angstrom": 1.851, "formation_energy_ev_per_atom": -3.288, "bulk_modulus_gpa": 121.769, "shear_modulus_gpa": 62.177, "failures": [], "structure_from_the_learned_potential": {"cubic_cell_side_angstrom": 10.281, "positions_angstrom": {"Al": [[0.613, 9.107, 6.221], [1.029, 3.431, 5.828], [4.681, 5.428, 9.783], [8.19, 8.049, 6.424], [8.842, 4.688, 9.954], [0.12, 4.453, 2.925], [4.715, 4.114, 4.322], [5.503, 9.69, 4.975], [3.572, 2.494, 6.303], [9.142, 9.362, 9.408], [5.932, 5.316, 6.738], [6.567, 2.398, 6.214], [4.857, 9.434, 9.906], [3.278, 8.43, 7.419], [1.643, 4.517, 0.016], [2.021, 8.759, 0.029], [3.509, 0.94, 3.347], [6.704, 7.028, 0.843], [9.295, 1.319, 7.32], [6.88, 7.779, 8.641], [7.669, 2.877, 3.308], [2.476, 3.364, 3.023], [1.822, 8.298, 3.151], [8.874, 1.693, 0.653], [10.224, 6.692, 4.818], [0.372, 0.244, 2.77], [2.851, 5.283, 7.441], [6.637, 10.254, 7.325], [6.106, 4.369, 1.503], [8.977, 4.464, 6.837], [8.442, 0.394, 4.638], [1.784, 1.696, 0.808], [7.513, 8.036, 3.58], [4.246, 2.313, 9.731], [4.5, 7.261, 4.728], [3.507, 6.285, 1.998]], "O": [[7.768, 9.745, 3.238], [3.886, 1.957, 8.037], [7.441, 5.111, 0.621], [1.075, 3.5, 4.077], [1.019, 8.142, 4.8], [10.25, 5.209, 5.829], [3.444, 8.537, 9.235], [2.668, 4.168, 6.15], [0.383, 8.287, 9.748], [8.159, 7.699, 9.975], [4.984, 0.846, 0.153], [5.819, 6.728, 9.541], [8.051, 9.106, 7.959], [7.527, 1.498, 7.484], [5.835, 8.719, 0.915], [3.092, 5.546, 0.328], [8.768, 4.133, 3.091], [2.107, 10.14, 3.33], [0.2, 1.281, 1.343], [4.295, 8.557, 5.943], [5.281, 6.014, 1.58], [3.005, 1.967, 2.023], [8.567, 7.371, 4.815], [5.419, 0.801, 6.192], [0.316, 6.213, 3.11], [5.053, 5.695, 5.222], [3.552, 2.436, 4.359], [9.812, 2.911, 6.76], [3.558, 4.724, 3.051], [0.053, 5.605, 0.219], [6.056, 3.736, 3.167], [4.548, 5.191, 7.984], [7.206, 9.492, 5.718], [7.889, 7.163, 2.17], [9.182, 3.017, 9.895], [8.224, 0.097, 0.256], [7.288, 4.146, 6.559], [8.996, 5.367, 8.319], [5.126, 3.382, 5.966], [6.924, 6.892, 7.067], [1.29, 3.87, 1.673], [9.706, 1.187, 3.784], [2.389, 2.791, 9.868], [1.543, 4.878, 8.542], [5.064, 0.223, 3.425], [5.13, 3.74, 0.091], [9.927, 7.752, 6.915], [10.134, 0.542, 8.637], [3.237, 7.23, 3.568], [0.205, 8.831, 2.325], [2.179, 0.217, 10.222], [2.415, 7.797, 1.446], [9.6, 0.048, 6.05], [5.696, 9.204, 8.377], [2.364, 6.941, 7.295], [1.847, 1.886, 6.413], [7.5, 2.035, 1.768], [7.457, 1.912, 4.77], [5.856, 8.084, 4.052], [1.982, 9.601, 7.199]], "Sc": [[9.723, 7.249, 1.358], [1.904, 1.076, 8.233], [6.559, 0.168, 1.723], [0.382, 6.555, 8.423]]}}, "structure_relaxed_by_dft": {"cubic_cell_side_angstrom": 10.29, "positions_angstrom": {"Al": [[0.61, 9.117, 6.221], [1.023, 3.434, 5.831], [4.678, 5.438, 9.784], [8.2, 8.055, 6.428], [8.853, 4.687, 9.968], [0.114, 4.452, 2.923], [4.715, 4.118, 4.322], [5.514, 9.702, 4.979], [3.568, 2.51, 6.312], [9.155, 9.368, 9.412], [5.934, 5.317, 6.742], [6.563, 2.392, 6.222], [4.863, 9.444, 9.908], [3.273, 8.438, 7.42], [1.647, 4.527, 0.018], [2.025, 8.772, 0.031], [3.515, 0.948, 3.359], [6.709, 7.031, 0.841], [9.302, 1.327, 7.33], [6.892, 7.775, 8.647], [7.662, 2.883, 3.316], [2.473, 3.37, 3.025], [1.835, 8.303, 3.152], [8.89, 1.684, 0.661], [10.232, 6.696, 4.816], [0.385, 0.232, 2.775], [2.847, 5.294, 7.442], [6.653, 10.254, 7.333], [6.107, 4.383, 1.5], [8.978, 4.47, 6.847], [8.455, 0.396, 4.642], [1.784, 1.707, 0.809], [7.516, 8.042, 3.588], [4.251, 2.318, 9.738], [4.506, 7.268, 4.738], [3.513, 6.293, 2.003]], "O": [[7.773, 9.753, 3.247], [3.883, 1.967, 8.042], [7.45, 5.116, 0.62], [1.073, 3.513, 4.08], [1.014, 8.15, 4.796], [10.255, 5.216, 5.839], [3.441, 8.556, 9.234], [2.662, 4.173, 6.158], [0.389, 8.299, 9.752], [8.171, 7.699, 9.982], [4.989, 0.848, 0.146], [5.823, 6.733, 9.548], [8.061, 9.105, 7.967], [7.536, 1.498, 7.491], [5.841, 8.728, 0.911], [3.096, 5.554, 0.332], [8.77, 4.132, 3.098], [2.123, 10.139, 3.325], [0.206, 1.274, 1.35], [4.301, 8.564, 5.955], [5.286, 6.024, 1.582], [2.999, 1.968, 2.032], [8.579, 7.383, 4.818], [5.435, 0.799, 6.201], [0.308, 6.214, 3.11], [5.06, 5.699, 5.223], [3.554, 2.449, 4.365], [9.817, 2.918, 6.767], [3.559, 4.73, 3.053], [0.054, 5.612, 0.22], [6.055, 3.741, 3.162], [4.547, 5.197, 7.981], [7.215, 9.497, 5.726], [7.887, 7.178, 2.171], [9.203, 3.015, 9.915], [8.242, 0.089, 0.262], [7.287, 4.142, 6.58], [9.006, 5.366, 8.333], [5.128, 3.385, 5.967], [6.929, 6.889, 7.068], [1.287, 3.875, 1.671], [9.737, 1.17, 3.799], [2.398, 2.803, 9.883], [1.548, 4.888, 8.554], [5.074, 0.23, 3.432], [5.132, 3.75, 0.085], [9.938, 7.76, 6.92], [10.146, 0.539, 8.64], [3.239, 7.232, 3.579], [0.216, 8.831, 2.32], [2.181, 0.225, 10.232], [2.431, 7.808, 1.445], [9.601, 0.048, 6.066], [5.711, 9.209, 8.389], [2.36, 6.951, 7.294], [1.845, 1.89, 6.421], [7.517, 2.023, 1.781], [7.47, 1.915, 4.776], [5.858, 8.094, 4.06], [1.981, 9.611, 7.195]], "Sc": [[9.718, 7.259, 1.354], [1.904, 1.072, 8.238], [6.565, 0.163, 1.725], [0.377, 6.564, 8.431]]}}, "run_times": ["melt and quench on the learned potential PET-MAD-S 1.6 (with VASP's single points, to correct its pressure), 6 runs (100 atoms): 3,145 to 6,702 s each on 4 vCPUs (AMD EPYC, Intel Xeon).", "r²SCAN+rVV10 relaxation in VASP, 6 runs (100 atoms): 224 to 351 s each on 16 vCPUs (AMD EPYC, Intel Xeon).", "r²SCAN response to a field in VASP, 4 runs (100 atoms): 936 to 1,339 s each on 16 vCPUs (AMD EPYC).", "r²SCAN+rVV10 force constants in VASP, 4 runs (100 atoms): 398 to 1,017 s each on 16 vCPUs (AMD EPYC, Intel Xeon).", "r²SCAN+rVV10 elastic constants in VASP, 6 runs (100 atoms): 614 to 1,135 s each on 16 vCPUs (AMD EPYC, Intel Xeon).", "HSE06 levels in VASP, 4 runs (100 atoms): 128 to 196 s each on 16 vCPUs (AMD EPYC).", "r²SCAN optical spectrum in VASP, 4 runs (100 atoms): 262 to 438 s each on 16 vCPUs (AMD EPYC, Intel Xeon)."]}